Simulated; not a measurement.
{"formula": "Cu2NiO2", "space_group": "C2/c", "property": "orbital make-up of the electronic states", "method": {"name": "r²SCAN, with Löwdin's projections of the states", "program": "our DFT code", "known_error": "In our tests on 61 crystals, our DFT code and VASP agreed within 0.05 eV on a centre and 1 point on a share nine times in ten, but another choice of orbitals often changes a share by 10 to 60% of itself, and typically moves a centre by 0.1 eV, or by 0.3 for an early metal's d and 0.7 for a metal's p."}, "notes": ["Our DFT code projects the states on free atoms' orbitals, made orthogonal by Löwdin's method, and our own script averages over energy, so counts and shares are approximate.", "A shell's centre is the mean energy of the middle 80% of its filled states, over all its element's atoms, and its marks are the means around their 10% and 90% points. Its count includes its share of the bonds, so a formally empty shell has one too.", "What a shell has below the lowest energy that is counted, as in the 2s bands of N, O and F, is left out, so its count can be short.", "Energies are from the valence-band top, and states are counted down to −12 eV. A shell may have gaps between its marks, so its centre is a mean and needn't be a level. Weight in a distant band can pull a mark far out, and the centre too.", "The shares of the highest filled and the lowest empty state are means over any states that are degenerate with them. Those within 0.3 eV can differ, since a flatter band nearby can outweigh that state.", "The rest of the states lies in shells that aren't named, such as most elements' outer s, or in no orbital, as between the atoms. Most metals' empty p shells aren't projected on, so their neighbours' counts and shares take in part of that weight.", "The remaining notes are on the crystal's structure and ground state.", "r²SCAN binds monovalent Cu in oxides too weakly against divalent Cu and the metal, by about 0.1 eV for each Cu atom in our test against measurement. So it makes Cu₂O unstable against CuO and Cu, though the real one is stable.", "r²SCAN can choose the wrong magnetic order, or give one to a crystal that really has none."], "caution": "The crystal's structure or ground state is in some doubt; see the notes after the results.", "structure": {"cell": {"a": 7.476, "b": 8.284, "c": 5.257, "beta": 130.43}, "sites": [["Cu", "4a", 0, 0, 0], ["Cu", "4c", 0.25, 0.25, 0], ["Ni", "4e", 0, 0.4277, 0.25], ["O", "8f", 0.1977, 0.4192, 0.7321]], "relaxed_in": "r²SCAN", "starting_structure": "a calculated one from the Alexandria database"}, "values": {"filled_shells": {"Cu 3d": {"electrons_per_atom": 9.6, "centre_eV": -2.2, "lower_mark_eV": -4.2, "upper_mark_eV": -1.1}, "Ni 3d": {"electrons_per_atom": 8.3, "centre_eV": -2.72, "lower_mark_eV": -5.9, "upper_mark_eV": -1.3}, "O 2p": {"electrons_per_atom": 5.2, "centre_eV": -5.33, "lower_mark_eV": -7.2, "upper_mark_eV": -1.4}}, "shares_within_0.3_eV_of_the_valence_band_top_percent": {"Cu 3d": 64, "O 2p": 20, "Ni 3d": 5, "the rest": 11}, "shares_within_0.3_eV_of_the_conduction_band_bottom_percent": {"Ni 3d": 66, "O 2p": 11, "Cu 3d": 9, "the rest": 14}, "shares_of_the_highest_filled_state_percent": {"Cu 3d": 57, "O 2p": 26, "Ni 3d": 6, "the rest": 10}, "shares_of_the_lowest_empty_state_percent": {"Ni 3d": 72, "Cu 3d": 7, "O 2p": 6, "the rest": 15}}, "ground_state": {"method": "r²SCAN", "program": "our DFT code", "energy_above_hull_meV_per_atom": 157, "magnetic_order": "antiferromagnetic"}, "notes_on_the_results": {"notes": ["The remaining notes are on the crystal's structure and ground state.", "Another structure of this formula, one built by analogy with a form of Ag₂NiO₂, in space group R-3m, lies 14 meV per atom below the crystal.", "Without a U, the gap in r²SCAN of a compound with moments on an open d shell can be several times too narrow."]}, "run_times": {"this_property": ["Our DFT code, r²SCAN single point with density of states (20 atoms, 120 k-points, 770-point k-mesh for the density of states, spin-polarised): 1.9 min on 16 vCPUs (AMD EPYC)."]}}